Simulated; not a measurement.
{"formula": "Gd2FeCoSi2", "space_group": "P-4m2", "property": "Bader charges", "method": {"name": "r²SCAN, with Bader's analysis of the density", "program": "our DFT code", "known_error": "In our tests on over 100 crystals, our DFT code's and VASP's mean charges of an element differed by 0.01 e in the median, and by about 0.3 e at most, in perchlorates, where our DFT code's match a calculation with all the electrons."}, "notes": ["A Bader charge is not an oxidation state: in a salt it's usually smaller, and in an alloy it also counts how the atoms share the space.", "Our own script averages the atoms' charges, and gives any maximum of the density on a bond between two like atoms of a non-metal or metalloid to those atoms.", "Electrons between the atoms, as in an electride, count as an atom's unless the density has a maximum there.", "The remaining notes are on the crystal's structure and ground state.", "r²SCAN puts the magnetic metals Cr, Fe and Co too low in energy beside many of their compounds, so one that has been made can seem unstable, most of all where that element is among its competing phases.", "r²SCAN can give a metal moments that are too large, or that the real one lacks, and can choose the wrong order."], "structure": {"cell": {"a": 4.029, "c": 6.643}, "sites": [["Gd", "2g", 0, 0.5, 0.3215], ["Fe", "1a", 0, 0, 0], ["Co", "1b", 0.5, 0.5, 0], ["Si", "2g", 0, 0.5, 0.8198]], "relaxed_in": "r²SCAN", "starting_structure": "a calculated one from the Open Quantum Materials Database"}, "values": {"mean_charges_e": {"Gd": 1.33, "Fe": -0.37, "Co": -0.54, "Si": -0.88}, "mean_basin_volumes_Å3": {"Gd": 19.5, "Fe": 13.4, "Co": 13.6, "Si": 21.0}}, "ground_state": {"method": "r²SCAN", "program": "our DFT code", "energy_above_hull_meV_per_atom": 59, "magnetic_order": "ferrimagnetic"}, "run_times": {"this_property": ["Our DFT code, r²SCAN single point with Bader charges (6 atoms, 800 k-points, spin-polarised): 69 s on 4 vCPUs (AMD EPYC)."]}}